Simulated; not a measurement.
{"formula": "ZnTe", "crystal": "ZnTe", "space_group": "F-43m", "property": "how much a point defect lowers the lattice thermal conductivity", "of": {"defect": "O between the atoms", "charge": 0, "unpaired_electrons": 0, "masses_amu": {"O": 16.0}, "1e20_per_cm3_as_percent_of_the_atoms": 0.29}, "method": {"programs": "VASP 6.6.1, with our own scripts for the relaxations and force constants", "steps": ["The defect's spin and starting structure were taken from a separate search of ours in VASP, among several structures. By that search's energies in r²SCAN+rVV10, set against HSE06's band edges, this is its stable charge for Fermi levels from 0 to 1.22 eV above the valence-band top, in a gap of 2.32 eV.", "The aim was to relax it in r²SCAN in supercells of 64 and 216 sites, and in HSE06 and PBEsol in 64, and to take its force constants from moving the nearby atoms by ±0.02 Å, for its scattering of phonons. The runs have a cutoff of 420 eV and one k-point, away from Γ, but for r²SCAN's relaxation in the small supercell, which has 4 symmetric ones."], "sites_in_the_supercells": {"small": 64, "large": 216}}, "no_result": "Its force constants in r²SCAN, in the small supercell, leave one distortion unstable, but relaxing along that gained under 1 meV. So either its well is too flat for these force constants to resolve, or the single k-point has softened it, and no harmonic scattering rates can be given.", "structure": {"host": {"cell_in_Å": {"r²SCAN": {"a": 6.114}, "HSE06": {"a": 6.138}, "PBEsol": {"a": 6.071}}, "sites_in_r²SCAN": [["Zn", "4a", 0.0, 0.0, 0.0], ["Te", "4c", 0.25, 0.25, 0.25]], "starting_structure": "a measured one from the Crystallography Open Database"}}, "run_times": ["r²SCAN relaxation in VASP, 5 runs (65 atoms): 1,487 to 2,606 s each on 32 vCPUs (AMD EPYC, Intel Xeon).", "r²SCAN relaxation in VASP, 2 runs (65 atoms): 214 to 264 s each on 16 vCPUs (AMD EPYC).", "r²SCAN force constants in VASP, 9 runs (65 atoms): 1,688 to 5,078 s each on 16 vCPUs (AMD EPYC, Intel Xeon).", "the change in the force constants, and the supercell's stability, 2 runs: 1 s each on 4 vCPUs (AMD EPYC)."]}